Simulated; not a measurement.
{"formula": "LaUPu2O8", "space_group": "Pmmm", "property": "band gap", "method": {"name": "HSE06, without phonons or spin–orbit coupling", "program": "dft", "known_error": "We have no test on such magnets, and in our tests on four magnetic dioxides of actinides HSE06 missed the measured gap by 0.3 eV on average."}, "notes": ["The least direct gap is taken within one spin.", "HSE06 with spin–orbit coupling isn't set up here for magnets.", "Spin–orbit coupling, which is left out, splits a partly filled f shell, and may change this gap markedly.", "Coordinates of k are in the reciprocal axes of the conventional cell.", "The remaining notes are on the crystal's structure and ground state.", "A partly filled 5f shell has several states in r²SCAN, and a calculation can end in one that is up to 0.1 eV per atom above the lowest, with another gap and another ranking of the magnetic orders.", "The ground state's moments on uranium and plutonium are the spins alone, without the orbital moments that spin–orbit coupling brings. The real moments on uranium and plutonium, and their order, may be quite different, or they may vanish.", "r²SCAN can give a metal moments that are too large, or that the real one lacks, and can choose the wrong order."], "caution": "Some of these results are doubtful; see the notes after them.", "values": {"band_gap_eV": 1.48, "gap_type": "indirect", "valence_top_at": "zone-boundary point k = (0, 0.5, 0)", "conduction_bottom_at": "zone-boundary point k = (0, 0, 0.5)", "least_direct_gap_eV": 1.64, "least_direct_gap_at": "zone-boundary point k = (0, 0, 0.5)", "band_gap_with_spin_orbit_eV": null}, "structure": {"cell": {"a": 3.938, "b": 5.466, "c": 7.56}, "sites": [["La", "1a", 0, 0, 0], ["U", "1c", 0, 0, 0.5], ["Pu", "2t", 0.5, 0.5, 0.2519], ["O", "2o", 0.5, 0.2673, 0], ["O", "2p", 0.5, 0.2387, 0.5], ["O", "4u", 0, 0.248, 0.2747]], "relaxed_in": "r²SCAN", "starting_structure": "a calculated one from the Alexandria database"}, "ground_state": {"method": "r²SCAN", "program": "dft", "energy_above_hull_meV_per_atom": 30, "band_gap_eV": 0.0, "band_gap_with_spin_orbit_eV": 0.0, "magnetic_order": "ferromagnetic", "kind_of_order_is_decided_in_this_method": false}, "notes_on_the_results": {"notes": ["Both edges belong to the majority spin.", "HSE06's state is the lower of two that were found with the d or f orbitals filled differently, by 5 meV per atom.", "The structure was relaxed as a metal's, since r²SCAN leaves it no gap.", "The remaining notes are on the crystal's structure and ground state.", "The magnetic order is undecided, since the lowest states are too close to rank with confidence.", "r²SCAN puts the filled 5f levels of uranium and plutonium too high and the empty ones too low, which can close a gap, and then makes its magnetic order unreliable. Such salts are usually insulators, so the real crystal may well have a gap."]}, "run_times": {"this_property": ["HSE06 single point with band energies, 2 runs (12 atoms, 108 k-points, bands at 13 k-points, spin-polarised): 9.2 to 31 min each on 16 vCPUs (Intel Xeon).", "PBEsol+U single point, 2 runs (12 atoms, 18 k-points, spin-polarised): 20 to 40 s each on 4 vCPUs.", "PBEsol+U search for the lowest filling of the orbitals (12 atoms, 18 k-points, spin-polarised, light settings): 4.3 min on 4 vCPUs (Intel Xeon).", "Together these used 11 vCPU-hours."]}}